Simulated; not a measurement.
{"kind": "a ferroelectric domain wall's energy and its barrier to moving", "material": "ZrO₂", "phase": "the polar orthorhombic phase (Pca2₁), with its long axis a, its polar and spacer layers of oxygen stacked along b, and its polar axis c. Its non-polar parent is taken as the cubic fluorite", "condition": "a bulk crystal strained across its polar axis, by −3% along a and 0% along b, with c relaxed, as in a film", "wall": "180° wall on (010), with the tetragonal pattern reversed and the polar layers shifted by half a cell", "domains": "B is A under the operation (−a,−b,−c) about a cation's site of the cubic fluorite. The tetragonal pattern is the oxygen columns' alternating shift along a.", "route": "As the wall moves, each oxygen stays within its own tetrahedron of cations.", "method": "Plane-wave PAW DFT at 0 K, with no applied field and no zero-point energy, in our DFT code, whose builds are named with the runs below. The main method is r²SCAN+rVV10, on whose forces the structures were relaxed. The periodic cell has 132 sites and two walls, and is 56 Å long. Its first two vectors are the single domain's, and its third was free, under that domain's own stress, so that the energies are enthalpies. The two domains were joined at a plane and relaxed. After a first, narrower search, the learned potential PET-MAD relaxed 180 shaken or shifted copies of one wall, in 2 rounds that each began from the lowest form so far. DFT relaxed 5 forms, that of the first search included, each with the second wall made an image of the first, and the wall's energy is half of the cell's excess. A form was barred if it changed the middle of a domain, moved the wall, left over 11.5 Å with no polar row, had a monoclinic layer or reversed the polarisation more than once. The step is a climbing elastic band of 15 images, on which one wall moves by 5.06 Å to its next like place, everywhere at once. PET-MAD relaxed 12 starting paths, and DFT 1 of them, with steps that the potential proposed. For those starts and steps, a rough term for long-range electric fields was added to the potential. r²SCAN and PBEsol each relaxed the main method's form again, on its own relaxed crystal's lattice, and its band too if that form lasted. The values in LDA and HSE06 are single points on the main method's structures, stretched to each one's own lattice, which tend to agree better than separate relaxations would. Our DFT code's energies are on a 4×4×1 k-mesh through Γ, where the relaxations had it shifted, at a cutoff of 540 eV (510 in HSE06). Its search for lower electronic states was on for each of those points, which were closed shells, without spin. A real wall moves far more easily, by small nuclei and with the help of heat.", "numerical_checks": "In a few early wurtzites and PbTiO₃, VASP's wall energies and barriers on the same structures lay within 3% of these. In 19 walls a search three times as wide changed no energy by over 0.1%, and lowered no barrier by over 3.4 mJ/m² (7%). In short cells of 17 wurtzites and PbTiO₃ the RPA's wall energies lay 3 to 14% over r²SCAN's, and its barriers within 9%. In AgI, CuI and CuBr its energies were 25 to 290% higher, and its barriers up to 41%. In nine fluorites its energies lay within 3%, but for the Pbca wall's, which were about 10 mJ/m² (35 to 71%) lower, and its barriers were up to 54% higher. In longer cells GaN's values moved by under 1%, and the energy and barrier of PbTiO₃'s 90° wall by 1.5 and 11%.", "series": ["The 180° wall on (010), with the tetragonal pattern reversed and the polar layers shifted by half a cell, moving so that each oxygen stays within its own tetrahedron of cations, in bulk ZrO₂ that is strained across its polar axis, changing the strain along a"], "lab_check": "No measured wall energy, barrier or binding energy was found for HfO₂ or ZrO₂, so these values are unchecked. Of the first twelve 180° walls calculated in Hf₀.₅Zr₀.₅O₂, the main method's lowest is the one that is locally Pbca, which is the one that has been imaged (PMC8814215). That is a weak test, since earlier calculations agree. A preprint's line scans find more La at two of HfO₂'s walls than in the domains (arXiv:2603.15041), and our mark, set beforehand, was that La paired with a vacancy binds by over 0.05 eV at more than half of the walls. It does so at four of the six that were calculated, one of them by only 0.07 eV, and the other two give no binding, since the vacancy hops. That too is weak, as it tests only a sign, and our rule for telling a hop was settled after those runs.", "doubts": ["A step of this wall has several routes, often within about a tenth of each other, which the methods rank differently. All follow the main method's here, so another's own barrier can be lower, the LDA's perhaps by a third."], "barrier_to_one_step_mJ_per_m2": {"r²SCAN+rVV10": 235.6, "r²SCAN": 235.9, "PBEsol": 214.8, "LDA": 190.7, "HSE06": 223.1}, "frame": "The wall lies in the xy plane, with the domain A above it and B below, and a step moves it upwards, so that B grows. From the non-polar parent, A's cations are shifted against its anions towards +x, and B's towards −x, and at a 90° wall both towards +z as well. A row is a line of atoms along x.", "in_r²SCAN+rVV10": {"single_domain": {"lattice_Å": {"a": 5.113, "b": 5.06, "c": 5.132}, "tensile_stress_GPa": {"a": -11.3, "b": -3.8, "c": 0.0}, "change_of_polarisation_as_the_wall_passes_by_Berry_phases_µC_per_cm2": 115.8}, "expansion_across_the_wall_pm": 2, "offset_of_A's_cation_lattice_from_B's_along_x_and_y_pm": [-7, 0], "form": "The wall has split in two. The polarisation reverses across one spacer layer, as in the antipolar phase (Pbca), and the extra layer lies within one domain, between polar layers of the same sign.", "rows_across_the_wall": {"columns": "element, height above the wall (Å), shift along x (Å) from the middle of its four cations in the cubic parent", "rows": ["O -6.5 0.012", "O -6.5 0.011", "O -4.0 0.603", "O -4.0 0.613", "O -1.4 0.013", "O -1.4 -0.018", "O 1.1 -0.579", "O 1.1 -0.521", "O 3.6 0.003", "O 3.6 -0.111", "O 6.1 -0.137", "O 6.1 -0.002", "O 8.7 -0.458", "O 8.7 -0.519"]}, "bonds_and_charges": {"about": "An ion's neighbours are the counter-ions within 1.27 times the mean of its three shortest bonds.", "in_a_domain": {"Zr": {"ions_by_number_of_neighbours": {"7": 4}, "shortest_mean_longest_bond_Å": [2.032, 2.146, 2.238], "least_and_most_Bader_charge": [2.69, 2.69]}, "O": {"least_and_most_Bader_charge": [-1.35, -1.34]}}, "within_2.9_Å_of_the_wall": {"Zr": {"ions_by_number_of_neighbours": {"7": 6}, "shortest_mean_longest_bond_Å": [2.018, 2.146, 2.251], "least_and_most_Bader_charge": [2.69, 2.69]}, "O": {"least_and_most_Bader_charge": [-1.35, -1.33]}}, "the_same_at_the_top_of_the_step": {"O": {"least_and_most_Bader_charge": [-1.36, -1.34]}, "Zr": {"ions_by_number_of_neighbours": {"7": 2, "8": 2}, "shortest_mean_longest_bond_Å": [2.041, 2.191, 2.472], "least_and_most_Bader_charge": [2.7, 2.71]}}}, "step": {"wall's_area_in_the_cell_Å2": 26.2, "images'_energies_meV": [0, 39, 122, 187, 260, 322, 337, 386, 317, 236, 204, 179, 164, 154, 115, 46, -1], "share_of_the_step's_dipole_by_formal_charges": [0.0, 0.05, 0.12, 0.22, 0.33, 0.44, 0.54, 0.66, 0.78, 0.86, 0.89, 0.89, 0.92, 1.0, 1.03, 1.03, 1.0], "furthest_move": "O, by 1.73 Å", "order": "The cell's 2 moving rows go partly out of step.", "field_that_would_tilt_every_image_below_the_start_to_first_order_MV_per_cm": 11.0}}, "in_r²SCAN": {"lattice_Å": {"a": 5.127, "b": 5.072, "c": 5.144}, "tensile_stress_GPa": {"a": -11.0, "b": -3.6, "c": 0.0}, "change_of_polarisation_as_the_wall_passes_by_Berry_phases_µC_per_cm2": 112.8}, "in_PBEsol": {"lattice_Å": {"a": 5.099, "b": 5.05, "c": 5.122}, "tensile_stress_GPa": {"a": -10.9, "b": -3.7, "c": 0.0}, "change_of_polarisation_as_the_wall_passes_by_Berry_phases_µC_per_cm2": 116.7}, "band_edges": {"about": "On the k-mesh, with the potentials lined up in the middles of the domains.", "r²SCAN+rVV10": {"gap_of_a_single_domain_eV": 4.429, "gap_of_the_cell_with_walls_eV": 4.278, "shifts_of_its_valence_and_conduction_edges_eV": [0.06, -0.09]}, "HSE06": {"gap_of_a_single_domain_eV": 5.566, "gap_of_the_cell_with_walls_eV": 5.408, "shifts_of_its_valence_and_conduction_edges_eV": [0.07, -0.09]}}, "structure_in_r²SCAN+rVV10": {"about": "The atoms within 5.5 Å of the plane where the domains were joined, in Å.", "cell": [[5.132, 0.0, 0.0], [0.0, 5.113, 0.0], [0.001, 0.0, 55.702]], "atoms": ["Zr -0.024 -0.157 -5.167", "Zr 2.542 2.712 -5.166", "O 1.854 1.910 -3.425", "O 4.420 0.644 -3.425", "O 1.864 4.464 -4.202", "O 4.430 3.204 -4.202", "Zr -0.041 2.395 -2.460", "Zr 2.526 0.160 -2.460", "O 1.242 1.231 -1.076", "O 3.808 1.324 -1.076", "O 1.210 3.888 -1.504", "O 3.776 3.780 -1.504", "Zr -0.069 -0.154 -0.120", "Zr 2.497 2.708 -0.120", "O 0.595 0.684 1.592", "O 3.161 1.870 1.592", "O 0.653 3.242 0.884", "O 3.219 4.425 0.884", "Zr -0.150 2.448 2.574", "Zr 2.416 0.106 2.574", "O 1.185 1.454 3.892", "O 3.751 1.100 3.892", "O 1.071 3.979 3.654", "O 3.637 3.689 3.654", "Zr -0.053 -0.009 5.038", "Zr 2.513 2.564 5.038"]}, "run_times": ["r²SCAN+rVV10 relaxation of the unit cell in our DFT code, with starts or steps proposed by the learned potential PET-MAD, and its Berry phases, 2 runs (12 atoms): 42 to 50 s each on 8 vCPUs (AMD EPYC).", "r²SCAN+rVV10 relaxations and elastic bands of a clean wall in our DFT code, with starts or steps proposed by the learned potential PET-MAD and a rough term for long-range fields (132 atoms): 13,410 s on 16 vCPUs (Intel Xeon).", "search for a wall's forms by the learned potential PET-MAD, with a rough term for long-range fields, 2 runs (132 atoms): 519 to 1,483 s each on 16 vCPUs (AMD EPYC).", "r²SCAN+rVV10 relaxation of a clean wall in our DFT code, with starts or steps proposed by the learned potential PET-MAD, 6 runs (132 atoms): 219 to 1,003 s each on 16 vCPUs (AMD EPYC, Intel Xeon).", "search for a wall's paths by the learned potential PET-MAD, with a rough term for long-range fields (132 atoms): 1,371 s on 16 vCPUs (AMD EPYC).", "r²SCAN+rVV10 elastic band of a clean wall in our DFT code, with starts or steps proposed by the learned potential PET-MAD and a rough term for long-range fields (132 atoms): 6,024 s on 16 vCPUs (AMD EPYC 9755).", "r²SCAN+rVV10 single points in our DFT code, with a search for lower electronic states (132 atoms): 1,074 s on 16 vCPUs (Intel Xeon 6975P-C).", "LDA relaxation of the unit cell in our DFT code, with starts or steps proposed by the learned potential PET-MAD, and its Berry phases, 2 runs (12 atoms): 42 to 82 s each on 8 vCPUs (AMD EPYC, Intel Xeon).", "LDA single points in our DFT code, with a search for lower electronic states (132 atoms): 339 s on 16 vCPUs (Intel Xeon Platinum 8488C).", "HSE06 relaxation of the unit cell in our DFT code, with starts or steps proposed by the learned potential PET-MAD, 2 runs (12 atoms): 51 to 132 s each on 8 vCPUs (AMD EPYC, Intel Xeon).", "HSE06 single points in our DFT code, with a search for lower electronic states (132 atoms): 106 s on one H100.", "r²SCAN relaxation of the unit cell in our DFT code, with starts or steps proposed by the learned potential PET-MAD, and its Berry phases, 2 runs (12 atoms): 49 s each on 8 vCPUs (AMD EPYC).", "r²SCAN relaxations and elastic bands of a clean wall in our DFT code, with starts or steps proposed by the learned potential PET-MAD and a rough term for long-range fields (132 atoms): 9,267 s on 16 vCPUs (Intel Xeon).", "r²SCAN relaxation of a clean wall in our DFT code, with starts or steps proposed by the learned potential PET-MAD, 2 runs (132 atoms): 203 to 280 s each on 16 vCPUs (Intel Xeon 6975P-C).", "r²SCAN elastic band of a clean wall in our DFT code, with starts or steps proposed by the learned potential PET-MAD and a rough term for long-range fields (132 atoms): 2,752 s on 16 vCPUs (Intel Xeon 6975P-C).", "r²SCAN single points in our DFT code, with a search for lower electronic states (132 atoms): 1,142 s on 16 vCPUs (Intel Xeon 6975P-C).", "PBEsol relaxation of the unit cell in our DFT code, with starts or steps proposed by the learned potential PET-MAD, and its Berry phases, 2 runs (12 atoms): 49 to 51 s each on 8 vCPUs (AMD EPYC).", "PBEsol relaxations and elastic bands of a clean wall in our DFT code, with starts or steps proposed by the learned potential PET-MAD and a rough term for long-range fields (132 atoms): 8,420 s on 16 vCPUs (AMD EPYC).", "PBEsol relaxation of a clean wall in our DFT code, with starts or steps proposed by the learned potential PET-MAD, 2 runs (132 atoms): 167 to 227 s each on 16 vCPUs (Intel Xeon 6975P-C).", "PBEsol elastic band of a clean wall in our DFT code, with starts or steps proposed by the learned potential PET-MAD and a rough term for long-range fields (132 atoms): 2,318 s on 16 vCPUs (Intel Xeon 6975P-C).", "PBEsol single points in our DFT code, with a search for lower electronic states (132 atoms): 122 s on 16 vCPUs (AMD EPYC)."]}